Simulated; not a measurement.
{"formula": "VN", "space_group": "Fm-3m", "property": "the elastic constants, and the bulk, shear and Young's moduli", "method": {"name": "small strains, starting from the crystal as relaxed in revPBE+D3", "program": "our DFT code", "run_in": "revPBE+D3", "as_run": ["Our DFT code strained the relaxed crystal, in revPBE+D3."], "in_general": "The cell is strained slightly along each independent direction, its atoms are relaxed, and the elastic constants are read from the stresses, in the ground state's own method and magnetic order. The moduli are Hill's means for a dense polycrystal at 0 K. They say how a perfect crystal gives at first, and nothing of when it yields or breaks. Our DFT code, VASP or ABINIT gives the forces and stresses, and our own scripts fit the constants to them. Outside our DFT code they also relax the atoms, and they correct VASP's stress for its cutoff."}, "notes": ["Our DFT code strained the relaxed crystal, in revPBE+D3."], "values": {"bulk_modulus_in_GPa": 345, "shear_modulus_in_GPa": 175, "Young's_modulus_in_GPa": 449}, "structure": {"cell": {"a": 4.059}, "sites": [["V", "4a", 0, 0, 0], ["N", "4b", 0.5, 0.5, 0.5]], "relaxed_in": "revPBE+D3", "starting_structure": "a measured one from the Crystallography Open Database"}, "notes_on_the_results": {"notes": ["Elastic constants in GPa (atoms relaxed under strains of about 2%): C₁₁ = 713, C₁₂ = 160, C₄₄ = 128.", "A polycrystal, by Hill's mean: bulk modulus 345 GPa, shear modulus 175 GPa, Young's modulus 449 GPa, Poisson's ratio 0.28."]}, "run_times": {"this_calculation": ["Our DFT code, revPBE+D3 relaxation in a fixed cell for the elastic constants, 2 runs (2 atoms, 28×28×28 k-mesh, 1 step): 3 to 4 s each on 16 vCPUs (Intel Xeon)."]}}